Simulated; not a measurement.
{"material": "amorphous Fe₅₆B₂₄Si₂₀", "nominal_atomic_percent": {"B": 24.0, "Fe": 56.0, "Si": 20.0}, "how_its_cells_were_made": "The learned potential PET-OMat-S 1.0 cooled 4 melts of about 100 atoms (starting temperature 2300 to 2400 K) at 63 to 67 K/ps, with its pressure corrected to DFT's, to 45% of their starting temperature, and then to 300 K in a few ps. VASP, in r²SCAN at one k-point, with collinear spin from a ferromagnetic start, then relaxed each glass's atoms and volume at 0 K. So fast a quench leaves more disorder than a real glass has, and the composition may really crystallise or unmix.", "cell": "Number 3 of 4. One cell's values scatter about the glass's.", "atoms_in_the_cell": {"B": 24, "Fe": 56, "Si": 20}, "structure": {"method": "A learned potential's quench, relaxed in r²SCAN by VASP.", "cubic_cell_side_angstrom": 10.05, "positions_angstrom": {"B": [[7.88, 7.11, 4.76], [7.35, 9.67, 0.22], [2.04, 4.03, 7.29], [9.87, 4.19, 8.87], [8.85, 7.4, 1.42], [1.38, 7.8, 5.96], [0.27, 4.72, 5.01], [5.04, 2.89, 7.02], [0.92, 5.37, 0.97], [0.34, 8.71, 4.96], [3.41, 0.16, 1.3], [4.01, 5.5, 1.62], [2.47, 0.06, 8.1], [8.01, 3.66, 6.74], [6.73, 2.71, 7.46], [1.66, 2.68, 1.91], [0.23, 1.17, 0.57], [10.03, 6.27, 2.12], [4.12, 2.67, 0.17], [4.34, 7.71, 8.3], [1.41, 3.26, 8.79], [6.48, 7.72, 3.7], [3.35, 3.06, 6.6], [7.04, 5.26, 9.41]], "Fe": [[8.45, 8.78, 3.86], [1.02, 5.87, 6.6], [9.07, 7.63, 6.28], [5.48, 0.55, 0.85], [8.33, 5.16, 5.35], [0.46, 9.48, 7.19], [6.17, 4.76, 7.47], [0.12, 0.46, 4.12], [4.4, 1.27, 8.38], [6.23, 6.01, 1.52], [4.62, 8.25, 2.12], [8.6, 5.59, 7.83], [2.29, 1.55, 9.87], [2.36, 8.15, 3.95], [6.01, 0.0, 3.82], [4.93, 5.17, 9.75], [3.73, 9.3, 9.58], [2.21, 7.96, 8.05], [2.62, 4.16, 0.74], [3.42, 7.25, 6.12], [8.12, 3.41, 8.84], [3.29, 6.78, 0.03], [5.19, 3.74, 1.72], [9.81, 1.49, 8.61], [4.02, 1.53, 5.54], [3.5, 2.01, 1.92], [6.1, 6.27, 5.38], [6.54, 2.97, 5.42], [0.27, 3.34, 0.51], [0.14, 6.67, 4.24], [9.21, 2.94, 4.63], [0.61, 4.36, 2.94], [7.31, 2.55, 3.08], [1.45, 0.52, 2.09], [9.25, 9.48, 1.09], [7.03, 8.3, 1.8], [8.93, 5.49, 0.35], [3.7, 0.11, 3.39], [3.62, 3.64, 8.47], [1.4, 5.39, 8.95], [0.65, 7.41, 0.47], [8.22, 1.72, 0.65], [5.92, 3.03, 9.44], [4.5, 6.17, 3.53], [2.25, 9.86, 5.7], [7.98, 7.69, 9.6], [6.75, 8.66, 5.74], [8.1, 6.17, 2.97], [1.99, 1.85, 7.39], [10.03, 3.69, 6.94], [6.13, 9.11, 8.39], [1.88, 3.54, 5.3], [3.13, 4.02, 3.19], [4.42, 4.44, 5.45], [2.18, 6.32, 2.32], [6.16, 0.88, 6.58]], "Si": [[4.65, 8.35, 4.61], [5.56, 7.76, 0.02], [7.5, 3.88, 1.14], [9.67, 2.13, 2.46], [8.21, 9.67, 7.28], [7.12, 1.13, 8.81], [3.59, 5.81, 7.81], [2.4, 8.47, 1.46], [5.06, 2.22, 3.57], [4.32, 9.34, 6.93], [6.8, 7.1, 7.52], [0.16, 1.52, 6.16], [0.38, 8.42, 2.72], [10.05, 7.33, 8.38], [0.94, 9.52, 9.53], [6.37, 4.59, 3.69], [2.36, 5.74, 4.65], [2.1, 1.78, 3.95], [7.88, 0.91, 4.9], [7.58, 0.39, 2.3]]}}, "density": {"method": "The volume that VASP's r²SCAN gave after the learned potential's quench.", "known_error": "Against 31 measured amorphous metals it was 3% high on average, and its root-mean-square error in a change was 9%.", "g_per_cm3": 6.46}}